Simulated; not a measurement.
{"formula": "Mg2ZnCrN4", "space_group": "I-42m", "property": "Seebeck coefficient against doping and temperature", "of": {"carriers": "holes"}, "method": {"name": "Boltzmann equation at a constant relaxation time, on r²SCAN's bands with spin–orbit coupling", "program": "The DFT code and BoltzTraP2 26.3.1", "known_error": "In our only tests with gaps over 1 eV in r²SCAN, on three oxides and TiCoSb, whose gaps reach 2.2 eV, it fell short of all 14 measured coefficients, typically by a third."}, "notes": ["BoltzTraP2 interpolated the bands from 202 k-points that symmetry leaves distinct, and misses further points near the edges by about 1 meV.", "Each mass is that of one parabolic band with as many holes and the same conductivity or Seebeck coefficient. Those are of the holes alone, and count the undoped crystal's own among them.", "The values without an axis are for grains of all orientations side by side.", "While one sign of carrier conducts, the coefficient depends on how the relaxation time changes with energy, and not on its length. The second set of values has scattering in proportion to the density of states, which in doped crystals missed measurements by more, nearly always falling short, and sometimes had the wrong sign.", "Doping only moves the Fermi level in the static crystal's bands, which is crude at 10²¹ per cm³. Phonon drag and polarons are left out, and whether the crystal can be so doped or so heated isn't calculated."], "caution": "Some of these results are doubtful; see the notes after them.", "structure": {"cell": {"a": 4.562, "c": 9.011}, "sites": [["Mg", "4d", 0, 0.5, 0.25], ["Zn", "2a", 0, 0, 0], ["Cr", "2b", 0, 0, 0.5], ["N", "8i", 0.221, 0.221, 0.3895]], "relaxed_in": "r²SCAN", "starting_structure": "a calculated one from the Alexandria database"}, "values": {"net_doping_per_cm3": [1e+18, 1e+19, 1e+20, 1e+21], "seebeck_coefficient_microvolt_per_K": {"300 K": [714, 516, 319, 135], "600 K": [789, 591, 393, 199], "900 K": [321, 618, 432, 236]}, "seebeck_coefficient_with_scattering_by_density_of_states_microvolt_per_K": {"300 K": [670, 472, 277, 101], "600 K": [747, 553, 355, 165], "900 K": [-379, 513, 400, 206]}, "seebeck_coefficient_by_axis_microvolt_per_K": {"a": {"300 K": [717, 519, 322, 137], "600 K": [791, 594, 396, 201], "900 K": [318, 620, 434, 237]}, "c": {"300 K": [687, 488, 291, 98], "600 K": [747, 549, 351, 155], "900 K": [364, 590, 402, 210]}}, "conductivity_over_relaxation_time_1e18_per_ohm_m_s": {"300 K": [0.018, 0.18, 1.8, 17], "600 K": [0.016, 0.16, 1.6, 15], "900 K": [0.026, 0.14, 1.4, 13]}, "conductivity_over_relaxation_time_by_axis_1e18_per_ohm_m_s": {"a": {"300 K": [0.024, 0.24, 2.4, 23], "600 K": [0.022, 0.22, 2.2, 21], "900 K": [0.037, 0.2, 1.9, 19]}, "c": {"300 K": [0.0045, 0.045, 0.44, 3.6], "600 K": [0.0029, 0.029, 0.29, 2.5], "900 K": [0.0039, 0.022, 0.21, 1.9]}}, "undoped_seebeck_coefficient_microvolt_per_K": {"600 K": -216, "900 K": -155}, "undoped_seebeck_coefficient_with_scattering_by_density_of_states_microvolt_per_K": {"600 K": -818, "900 K": -552}, "undoped_seebeck_coefficient_by_axis_microvolt_per_K": {"a": {"600 K": -219, "900 K": -159}, "c": {"600 K": -166, "900 K": -75}}, "undoped_conductivity_over_relaxation_time_1e18_per_ohm_m_s": {"600 K": 0.00047, "900 K": 0.025}, "undoped_conductivity_over_relaxation_time_by_axis_1e18_per_ohm_m_s": {"a": {"600 K": 0.00066, "900 K": 0.036}, "c": {"600 K": 8.4e-05, "900 K": 0.0036}}, "undoped_carriers_of_each_sign_per_cm3": {"600 K": 1.1e+16, "900 K": 6.5e+17}, "fermi_level_below_the_valence_band_top_eV": {"300 K": [-0.15, -0.09, -0.03, 0.05], "600 K": [-0.36, -0.24, -0.12, 0.02], "900 K": [-0.56, -0.4, -0.22, -0.03]}, "conductivity_mass_in_electron_masses": {"300 K": [1.6, 1.6, 1.6, 1.7], "600 K": [1.8, 1.8, 1.8, 1.9], "900 K": [2.1, 2.1, 2.1, 2.1]}, "seebeck_mass_in_electron_masses": {"300 K": [5.5, 5.5, 5.5, 5.2], "600 K": [4.9, 4.9, 4.9, 4.8], "900 K": [4.5, 4.5, 4.5, 4.3]}, "highest_power_factor_over_relaxation_time_1e10_W_per_m_K2_s": {"300 K": 31, "600 K": 59, "900 K": 73}, "doping_at_that_power_factor_per_cm3": {"300 K": 7e+20, "600 K": 1e+21, "900 K": 1e+21}, "seebeck_coefficient_at_that_power_factor_microvolt_per_K": {"300 K": 157, "600 K": 199, "900 K": 236}, "gap_of_these_bands_eV": 1.06}, "ground_state": {"method": "r²SCAN", "program": "dft", "energy_above_hull_meV_per_atom": 37, "magnetic_order": "none"}, "notes_on_the_results": {"notes": ["The undoped crystal's own electrons and holes change the coefficient by 10 μV/K or more up to 10¹⁹ per cm³ at 900 K, and the second set's often at heavier doping and lower temperature too. Those values hang on the gap, and on giving electrons and holes the same relaxation time. r²SCAN usually makes a gap too narrow. HSE06 gives these bands a gap of 1.91 eV.", "The bands have a gap of 1.06 eV, against a gap of 1.07 eV without spin–orbit coupling.", "Within 0.3 eV of their top, the valence bands have maxima at a point near k = (0.47, 0, 0.01) (4 valleys), at the zone-boundary point k = (0.5, 0.5, 0) (one valley, 0.01 eV lower) and at the zone-boundary point k = (0.5, 0.5, 0) (2 valleys, 0.22 eV lower). Here k is in the reciprocal axes of the conventional cell. Valleys with a barrier of under 15 meV between them count as one.", "The undoped values hang on the gap, and the coefficient above all on the assumption that electrons and holes have the same relaxation time. At 600 K they hold only for a perfect crystal, since a real one's defects can outnumber so few carriers. At 600 K the coefficient can be tens of μV/K off, since the sums count no state over 18 kT from the Fermi level. At 300 K the gap is too wide for the sums to give them.", "The highest power factor is sought among the dopings of 10¹⁷ to 10²¹ per cm³ that give the coefficient the carriers' own sign, and leave the Fermi level within 0.5 eV of the gap. At 600 and 900 K it is still rising at one of those limits.", "The remaining notes are on the crystal's structure and ground state.", "At its size, the gap in r²SCAN is typically 20 to 40% too narrow, by our tests, and can be under half the real one."]}, "run_times": {"this_property": ["r²SCAN+SOC single point with band energies, 2 runs (8 atoms, 5×5×5 k-mesh): 16 s (bands at 48 k-points) and 19 s (bands at 178 k-points) on 16 vCPUs (Intel Xeon).", "r²SCAN+SOC single point with band energies (8 atoms, 5×5×5 k-mesh, bands at 16 k-points): 19 s on 4 vCPUs (Intel Xeon).", "BoltzTraP2, band interpolation and Boltzmann transport (8 atoms, 12 bands, 202 irreducible k-points): 14 s on 4 vCPUs (AMD EPYC).", "BoltzTraP2, band interpolation and search for valleys (8 atoms, 12 bands, 202 irreducible k-points): 5 s on 4 vCPUs (AMD EPYC).", "Together these used 12 vCPU-minutes."]}}